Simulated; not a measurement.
{"material": "amorphous SiO₂/largely crystalline HfO₂ with an oxide layer of 75% Al and 25% Ga", "family": "dipole layers between amorphous silica and largely crystalline hafnia", "design": {"dopant": "Ga", "codopant": "Al", "share": 75}, "added_cations_1e14_per_cm2": {"Al": 5.44, "Ga": 1.81}, "method": "Learned potentials made this structure. NEP89 quenched the two films, and PET-MAD relaxed them, and then, with every mass set to 25 u, melted the middle of the stack at 5000 K, held it at 3200 K for 4.5 ps, cooled it to 1400 K in 9 ps and then to 100 K, and relaxed it. r²SCAN at 500 eV (PAW, Γ point, dipole correction) then relaxed it for up to 12 steps, towards 0.12 eV/Å. Atoms tagged 0 stayed where the potentials put them, and those tagged 2 moved as one body. The undoped stacks' and crystalline oxides' values were calculated beforehand in the DFT code, with the same PAW files. A threshold shift is the vacuum step of a blank, which is the same stack with a layer of HfO₂, less this stack's.", "check_against_measurements": "This method missed its check: for six elements, differences between mean shifts were 0.32 V off, where 0.25 was allowed and predicting no change gives 0.44. That supports a large change's direction, and not its size. The other quantities are unchecked. Measured with Al alone, in other stacks: +40 mV for each 10¹⁴/cm² (Suarez-Segovia et al., IEEE Electron Device Letters), and +0.12 V for 0.56 nm of its oxide (Zheng et al., IEEE Transactions on Electron Devices, 2022). No measured shift was compared for Ga.", "limits": "There is no silicon channel, gate metal or fixed charge, and the layer was put at the interface by hand. The potentials have no explicit long-range electrostatics. PET-MAD's energies favour large dipoles more than r²SCAN's do, so it probably exaggerates differences between layers. The slab's free faces can set its gap. The melt's height is fixed by an assumed volume for each oxide, which the added thickness mostly repeats.", "note": "This is one small glass. Its step scatters from glass to glass by 0.6 to 1.2 V, depending on the layer, so only the mean of many is a prediction. A state's shares are as the DFT code divides it among the atoms, and another division would give other shares.", "zero_of_the_shifts": "The blank only adds HfO₂ to HfO₂, which should shift nothing, yet its vacuum step lies 0.26 ± 0.05 V from that of the stack with no layer, for an unknown cause. So the zero of these shifts is unsure by about that much, and those from the blank were mostly more negative than the measured ones.", "threshold_shift_of_all_cells_V": {"mean": 0.193, "standard_error": 0.076, "cells": 128, "mean_from_the_stack_with_no_layer": 0.458}, "r2SCAN": {"vacuum_step_hafnia_less_silica_eV": -1.54, "slab_gap_eV": 4.064, "highest_filled_state_shares": {"Si": 0.0, "O": 0.96, "Hf": 0.04, "Al": 0.0, "Ga": 0.0}, "lowest_empty_state_shares": {"Si": 0.02, "O": 0.48, "Hf": 0.24, "Al": 0.02, "Ga": 0.24}, "threshold_shift_V": -0.312, "largest_force_left_eV_per_angstrom": 0.109, "dopants": {"Al": {"effective_coordination_number": 4.06, "oxygen_bond_angstrom": 1.785, "share_of_its_oxygens_on_Si": 0.43, "share_of_its_oxygens_on_Hf": 0.7}, "Ga": {"effective_coordination_number": 3.89, "oxygen_bond_angstrom": 1.882, "share_of_its_oxygens_on_Si": 0.38, "share_of_its_oxygens_on_Hf": 0.62}}, "Si_O_Si_bridges": 41, "oxygens_on_one_Si": 14, "O_O_bonds": 0}, "structure_from_the_learned_potentials": {"cell_angstrom": [10.5, 10.5, 28.0], "elements": "Si Si Si O O O O O Si O O O O O O O O O Si O Si O O O Si O O O O O Si O Si O O Si Si O Si Si Si O O O Si O O O Si O O Si O Si Si O O O O O O O O Si O O O Si Si O Si Si Hf O O Hf Hf O Hf O O O O O O Hf O Hf O Hf Hf O O Hf Hf O O O O Hf O O Hf O O O O Hf Hf Hf O Hf O O O O O Hf O O O O O Hf O Hf Hf O Hf O O O Hf O Hf O O O O O Hf O O O O Al O O Al O O O O Al Al Ga Ga Al O Al O O O O", "tags": "10100011001001011011010010101011010110001111011001101101000110010101100012212221222112122222121212221112112111221111212111212122111122222121112111111111111111111111", "positions_angstrom": [[6.296, 7.289, 10.971], [5.356, 6.507, 5.653], [5.454, 1.608, 9.013], [4.18, 5.397, 5.492], [1.628, 4.806, 5.42], [1.114, 8.47, 7.587], [4.421, 2.315, 10.106], [9.93, 6.214, 14.571], [8.049, 5.33, 5.865], [6.78, 2.412, 8.318], [10.053, 9.705, 12.398], [6.089, 2.103, 5.801], [2.906, 4.525, 7.716], [2.675, 2.474, 12.145], [0.042, 10.028, 5.788], [7.722, 0.769, 11.324], [5.194, 6.82, 12.034], [6.75, 5.894, 5.06], [2.922, 5.568, 9.011], [7.056, 8.707, 11.262], [1.043, 8.726, 5.995], [5.588, 7.692, 9.553], [2.514, 9.02, 5.436], [9.442, 9.755, 8.121], [0.797, 1.761, 9.27], [4.476, 9.098, 7.339], [0.278, 7.342, 11.675], [7.927, 3.803, 6.373], [2.162, 9.062, 12.19], [8.487, 1.21, 6.57], [8.77, 1.966, 11.296], [1.681, 3.131, 9.667], [0.017, 8.71, 8.745], [8.026, 3.421, 11.191], [3.513, 2.834, 5.779], [1.897, 2.376, 13.598], [7.964, 9.878, 15.717], [0.571, 7.324, 5.334], [4.574, 1.642, 6.152], [4.758, 7.742, 8.173], [2.838, 2.241, 10.512], [5.389, 10.358, 12.326], [5.899, 0.208, 9.704], [2.037, 0.884, 9.981], [0.358, 5.767, 5.773], [9.929, 1.788, 10.181], [0.676, 9.3, 10.047], [5.62, 6.753, 7.236], [9.351, 6.058, 8.299], [1.452, 5.867, 9.753], [9.048, 4.857, 9.317], [4.083, 9.208, 5.758], [3.877, 5.078, 10.235], [8.55, 4.908, 10.835], [9.804, 0.37, 6.992], [9.629, 7.406, 9.111], [4.896, 7.964, 5.034], [0.142, 5.61, 7.394], [4.504, 1.344, 7.757], [6.552, 9.65, 15.011], [2.116, 5.59, 12.358], [0.369, 1.413, 7.697], [4.37, 0.25, 5.334], [0.99, 5.966, 11.285], [9.456, 5.36, 5.038], [7.49, 6.103, 11.01], [3.315, 7.041, 8.339], [0.672, 8.905, 11.602], [6.481, 10.23, 11.159], [8.207, 6.273, 7.185], [3.06, 4.377, 6.093], [7.349, 2.369, 6.782], [2.599, 8.933, 14.071], [9.947, 5.269, 22.91], [6.45, 8.076, 22.965], [7.515, 2.619, 17.926], [1.2, 9.227, 22.534], [9.949, 0.019, 22.911], [8.198, 3.977, 22.539], [0.866, 3.567, 13.883], [1.199, 7.757, 21.144], [1.197, 5.233, 20.952], [2.947, 5.27, 22.906], [9.03, 3.77, 18.589], [6.773, 3.101, 16.096], [2.949, 1.394, 21.436], [7.799, 0.222, 17.129], [8.201, 9.226, 22.539], [6.446, 2.827, 22.966], [6.448, 1.39, 21.441], [1.198, 3.977, 22.534], [8.196, 2.506, 21.152], [2.875, 1.082, 19.354], [2.949, 6.644, 21.436], [8.054, 5.831, 18.784], [4.707, 10.483, 20.953], [6.54, 1.389, 19.235], [2.95, 8.08, 22.961], [4.704, 5.234, 20.954], [4.699, 3.977, 22.536], [3.28, 6.792, 19.354], [3.534, 9.267, 18.511], [8.093, 9.646, 18.884], [8.199, 7.756, 21.15], [8.816, 0.442, 14.747], [4.51, 1.467, 16.889], [8.198, 5.23, 20.956], [1.486, 10.012, 18.642], [8.066, 2.432, 14.645], [1.445, 5.965, 18.806], [4.701, 7.758, 21.148], [9.946, 1.391, 21.439], [1.046, 7.974, 17.949], [6.696, 6.495, 14.801], [2.748, 4.45, 18.622], [6.178, 6.61, 19.362], [8.198, 10.481, 20.956], [4.88, 3.14, 15.186], [6.448, 5.267, 22.913], [9.999, 10.408, 18.938], [1.042, 8.515, 15.106], [9.274, 2.676, 16.242], [1.197, 10.483, 20.952], [4.894, 6.281, 15.382], [9.952, 8.079, 22.962], [4.67, 0.44, 18.735], [4.702, 9.227, 22.536], [1.196, 2.506, 21.145], [10.443, 7.467, 16.292], [1.758, 0.324, 16.89], [6.004, 9.297, 18.86], [4.551, 4.562, 16.51], [6.45, 6.641, 21.44], [4.699, 2.508, 21.146], [9.948, 6.642, 21.438], [6.449, 0.017, 22.915], [2.95, 0.02, 22.904], [6.456, 4.188, 18.555], [2.947, 2.83, 22.96], [8.372, 7.827, 18.35], [4.588, 5.152, 18.573], [4.768, 6.905, 17.315], [9.949, 2.829, 22.963], [9.989, 6.181, 19.392], [4.57, 4.631, 13.828], [4.77, 7.975, 18.808], [6.112, 1.808, 14.114], [8.554, 5.606, 16.745], [5.511, 0.108, 14.023], [10.051, 5.02, 11.724], [1.239, 0.904, 13.842], [9.346, 1.969, 12.84], [8.852, 8.559, 15.854], [3.083, 0.927, 15.999], [10.199, 4.78, 13.561], [9.899, 4.206, 16.999], [3.969, 5.469, 12.097], [8.223, 5.815, 15.014], [3.856, 10.375, 14.741], [10.087, 0.466, 13.514], [0.712, 5.473, 16.952], [3.638, 7.37, 14.399], [8.49, 4.302, 14.014], [2.987, 2.369, 14.869]]}, "structure_after_r2SCAN": {"cell_angstrom": [10.5, 10.5, 28.0], "elements": "Si Si Si O O O O O Si O O O O O O O O O Si O Si O O O Si O O O O O Si O Si O O Si Si O Si Si Si O O O Si O O O Si O O Si O Si Si O O O O O O O O Si O O O Si Si O Si Si Hf O O Hf Hf O Hf O O O O O O Hf O Hf O Hf Hf O O Hf Hf O O O O Hf O O Hf O O O O Hf Hf Hf O Hf O O O O O Hf O O O O O Hf O Hf Hf O Hf O O O Hf O Hf O O O O O Hf O O O O Al O O Al O O O O Al Al Ga Ga Al O Al O O O O", "tags": "10100011001001011011010010101011010110001111011001101101000110010101100012212221222112122222121212221112112111221111212111212122111122222121112111111111111111111111", "positions_angstrom": [[6.304, 7.402, 10.964], [5.356, 6.507, 5.653], [5.466, 1.637, 8.996], [4.18, 5.397, 5.492], [1.628, 4.806, 5.42], [1.114, 8.47, 7.587], [4.452, 2.407, 10.04], [10.389, 6.584, 14.43], [8.049, 5.33, 5.865], [6.78, 2.412, 8.318], [10.27, 9.94, 12.32], [6.089, 2.103, 5.801], [2.906, 4.525, 7.716], [2.799, 2.785, 12.04], [0.042, 10.028, 5.788], [7.838, 0.872, 11.32], [5.142, 6.981, 11.984], [6.75, 5.894, 5.06], [2.908, 5.582, 8.992], [7.075, 8.81, 11.259], [1.043, 8.726, 5.995], [5.622, 7.751, 9.525], [2.514, 9.02, 5.436], [9.442, 9.755, 8.121], [0.816, 1.846, 9.236], [4.476, 9.098, 7.339], [0.345, 7.536, 11.601], [7.927, 3.803, 6.373], [2.341, 9.175, 12.065], [8.487, 1.21, 6.57], [8.845, 2.107, 11.254], [1.696, 3.239, 9.561], [0.017, 8.71, 8.745], [8.033, 3.536, 11.247], [3.513, 2.834, 5.779], [2.155, 2.625, 13.54], [8.296, 10.155, 15.514], [0.571, 7.324, 5.334], [4.574, 1.642, 6.152], [4.758, 7.742, 8.173], [2.871, 2.409, 10.436], [5.503, 10.582, 12.318], [5.955, 0.27, 9.702], [2.043, 1.022, 10.034], [0.358, 5.767, 5.773], [9.915, 1.94, 10.064], [0.752, 9.394, 9.956], [5.62, 6.753, 7.236], [9.351, 6.058, 8.299], [1.442, 5.96, 9.678], [8.994, 4.889, 9.324], [4.083, 9.208, 5.758], [3.798, 5.11, 10.274], [8.552, 5.018, 10.863], [9.804, 0.37, 6.992], [9.644, 7.404, 9.125], [4.896, 7.964, 5.034], [0.142, 5.61, 7.394], [4.504, 1.344, 7.757], [6.834, 10.008, 14.903], [1.968, 5.673, 12.357], [0.369, 1.413, 7.697], [4.37, 0.25, 5.334], [0.951, 6.134, 11.174], [9.456, 5.36, 5.038], [7.485, 6.209, 11.029], [3.315, 7.041, 8.339], [0.832, 9.072, 11.526], [6.575, 10.356, 11.151], [8.207, 6.273, 7.185], [3.06, 4.377, 6.093], [7.349, 2.369, 6.782], [2.847, 9.327, 13.941], [10.471, 5.861, 22.677], [6.974, 8.668, 22.732], [8.015, 3.194, 17.775], [1.724, 9.819, 22.301], [10.473, 0.611, 22.678], [8.722, 4.568, 22.306], [1.068, 3.722, 13.945], [1.723, 8.349, 20.911], [1.721, 5.825, 20.719], [3.472, 5.861, 22.673], [9.566, 4.33, 18.429], [7.148, 3.445, 15.979], [3.473, 1.986, 21.203], [8.269, 0.461, 16.943], [8.725, 9.818, 22.306], [6.97, 3.418, 22.733], [6.972, 1.982, 21.208], [1.722, 4.569, 22.301], [8.72, 3.098, 20.919], [3.397, 1.582, 19.134], [3.474, 7.235, 21.203], [8.589, 6.346, 18.572], [5.231, 11.074, 20.72], [7.029, 1.934, 19.004], [3.474, 8.671, 22.728], [5.228, 5.826, 20.721], [5.223, 4.569, 22.303], [3.82, 7.372, 19.106], [4.07, 9.802, 18.139], [8.621, 10.069, 18.695], [8.723, 8.348, 20.917], [9.145, 0.785, 14.636], [4.877, 1.94, 16.678], [8.722, 5.822, 20.723], [1.959, 10.47, 18.47], [8.452, 2.81, 14.536], [1.956, 6.503, 18.584], [5.225, 8.35, 20.915], [10.47, 1.983, 21.206], [1.54, 8.464, 17.746], [7.052, 6.774, 14.496], [3.283, 5.008, 18.433], [6.73, 7.187, 19.115], [8.722, 11.073, 20.723], [5.219, 3.464, 15.127], [6.972, 5.859, 22.68], [10.49, 10.874, 18.768], [1.283, 9.022, 15.0], [9.633, 3.092, 16.169], [1.721, 11.074, 20.719], [5.244, 6.651, 15.112], [10.476, 8.671, 22.729], [5.181, 0.933, 18.537], [5.226, 9.819, 22.304], [1.72, 3.098, 20.912], [10.742, 7.894, 16.189], [2.059, 0.834, 16.759], [6.522, 9.795, 18.715], [5.039, 5.0, 16.349], [6.974, 7.233, 21.207], [5.223, 3.1, 20.913], [10.472, 7.234, 21.204], [6.973, 0.609, 22.682], [3.474, 0.612, 22.671], [6.988, 4.757, 18.378], [3.471, 3.421, 22.727], [9.03, 8.316, 17.977], [5.115, 5.704, 18.358], [5.296, 7.381, 17.037], [10.473, 3.421, 22.73], [10.508, 6.741, 19.187], [4.686, 4.925, 13.736], [5.291, 8.497, 18.482], [6.448, 2.167, 14.002], [9.002, 6.047, 16.531], [5.786, 0.486, 13.962], [10.087, 5.206, 11.636], [1.568, 1.111, 13.7], [9.612, 2.184, 12.696], [9.099, 8.776, 15.444], [3.431, 1.292, 15.885], [10.704, 5.132, 13.457], [10.372, 4.656, 16.776], [3.937, 5.6, 12.095], [8.642, 6.265, 14.789], [4.16, 10.699, 14.691], [10.389, 0.715, 13.402], [1.164, 5.941, 16.779], [3.806, 7.727, 14.356], [8.925, 4.66, 13.935], [3.318, 2.677, 14.717]]}, "run_times": ["melt and quench of 2 cells with the learned potential PET-MAD, 64 runs (164 atoms): 2,020 to 6,448 s each on 4 vCPUs (AMD EPYC, Intel Xeon).", "r²SCAN relaxation, 128 runs (164 atoms): 102 to 666 s each on 16 vCPUs (AMD EPYC, Intel Xeon).", "HSE06 single point, 4 runs (164 atoms): 408 to 1,128 s each on 16 vCPUs (AMD EPYC, Intel Xeon)."]}